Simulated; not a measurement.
{"formula": "Sr3WO6", "space_group": "P2_1/c", "property": "spin–orbit splittings at the band edges", "method": {"name": "r²SCAN with spin–orbit coupling", "program": "dft", "known_error": "In our tests on 11 semiconductors with no atom heavier than tellurium, r²SCAN's split-off energies were typically 5% under the measured ones (in Carrier and Wei, arXiv:cond-mat/0403409), while its gaps are usually too narrow, and its spin splittings have had only one test against measurement (Sakano et al., arXiv:1205.3005)."}, "notes": ["The bands, and so the gap, were made self-consistent with spin–orbit coupling, with no atom moved.", "The crystal has an inversion, which with time reversal keeps every level twofold, so no band's spins are split.", "Coordinates of k are in the reciprocal axes of the conventional cell.", "The remaining notes are on the crystal's structure and ground state.", "In a wide-gap oxide of Ti, V, Nb, Ta, Mo or W, the gap in r²SCAN is typically 0 to 15% below the measured edge of absorption, by our tests."], "values": {"r²SCAN_gap_without_the_coupling_eV": 3.51, "r²SCAN_gap_with_the_coupling_eV": 3.46, "valence_top_at": "zone-boundary point k = (0, 0.5, 0.5)", "conduction_bottom_at": "Γ", "valence_spin_splitting_meV": 0, "valence_spin_splitting_coefficient_α_eV_Å": 0, "conduction_spin_splitting_meV": 0, "conduction_spin_splitting_coefficient_α_eV_Å": 0}, "structure": {"cell": {"a": 5.821, "b": 6.07, "c": 10.18, "beta": 124.89}, "sites": [["Sr", "2a", 0, 0, 0], ["Sr", "4e", 0.2314, 0.0519, 0.7454], ["W", "2d", 0.5, 0, 0.5], ["O", "4e", 0.1858, 0.1731, 0.4552], ["O", "4e", 0.2697, 0.7371, 0.4355], ["O", "4e", 0.385, 0.0467, 0.2828]], "relaxed_in": "r²SCAN", "starting_structure": "a calculated one from the Materials Project"}, "ground_state": {"method": "r²SCAN", "program": "dft", "energy_above_hull_meV_per_atom": 6, "magnetic_order": "none"}, "notes_on_the_results": {"notes": ["Without the coupling, neither edge is a threefold level that lies clear of the other bands, so no split-off energy is given.", "The remaining notes are on the crystal's structure and ground state.", "The crystal lies 6 meV per atom above another structure of this formula, one from the Materials Project in space group P1."]}, "run_times": {"this_property": ["r²SCAN+SOC single point with band energies (20 atoms, 36 k-points, with a search for the band edges over many further k-points): 13 s on 16 vCPUs (AMD EPYC)."]}}